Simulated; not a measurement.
{"formula": "Ba4CaZr5O15", "space_group": "P4/mmm", "property": "band gap under pressure", "method": {"name": "r²SCAN, from cells of slightly less and more volume with the shape and atoms relaxed, at 0 K", "program": "dft", "known_error": "In our tests of r²SCAN on nine mostly stiff crystals without moments, the gap's dE/d ln V was on average 1.0 eV from the measured one and its dE/dP 7 meV per GPa, though a soft crystal's error per GPa can be many times that."}, "notes": ["The remaining notes are on the crystal's structure and ground state.", "The gap in r²SCAN is typically 20 to 30% too narrow, by our tests."], "caution": "The crystal's structure or ground state is in some doubt; see the notes after the results.", "structure": {"cell": {"a": 4.187, "c": 20.93}, "sites": [["Ba", "2g", 0, 0, 0.1975], ["Ba", "2g", 0, 0, 0.3993], ["Ca", "1a", 0, 0, 0], ["Zr", "1d", 0.5, 0.5, 0.5], ["Zr", "2h", 0.5, 0.5, 0.0968], ["Zr", "2h", 0.5, 0.5, 0.2986], ["O", "1c", 0.5, 0.5, 0], ["O", "2e", 0, 0.5, 0.5], ["O", "2h", 0.5, 0.5, 0.1981], ["O", "2h", 0.5, 0.5, 0.3993], ["O", "4i", 0, 0.5, 0.0946], ["O", "4i", 0, 0.5, 0.2984]], "relaxed_in": "r²SCAN", "starting_structure": "a calculated one from the Materials Project"}, "values": {"gap_slope_with_pressure_meV_per_GPa": 12.4, "gap_slope_with_log_volume_eV": -2.03, "least_direct_gap_slope_with_log_volume_eV": null, "hydrostatic_bulk_modulus_GPa": 164}, "ground_state": {"method": "r²SCAN", "program": "dft", "energy_above_hull_meV_per_atom": 40, "band_gap_eV": 3.7, "magnetic_order": "none"}, "notes_on_the_results": {"notes": ["With 2% less and more volume (steps of 0.02 in ln V), and the shape and atoms relaxed, the pressure changes by +3.42 and −3.14 GPa, which is a bulk modulus of 164 GPa. Each 1% of volume changes a by 0.33% and c by 0.34%.", "The r²SCAN gap changes by +38 meV when squeezed and by −43 meV when stretched, so dE/d ln V is −2.03 eV and dE/dP is 12.4 meV per GPa.", "The least direct gap is given no slope, since the cell folds the bands of a smaller one.", "The remaining notes are on the crystal's structure and ground state.", "Another structure of this formula, one from the Materials Project in space group I-42m, lies 11 meV per atom below the crystal."]}, "run_times": {"this_property": ["r²SCAN relaxation in a fixed cell, 5 runs (25 atoms, 98 k-points): from 8 s (1 step) to 23 s (3 steps) on 16 vCPUs, summing to 70 s.", "r²SCAN single point with band energies, 3 runs (25 atoms, 32 k-points, bands at 26 k-points): 11 to 19 s each on 16 vCPUs (Intel Xeon), summing to 48 s.", "Together these used 31 vCPU-minutes."]}}